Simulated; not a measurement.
{"step": "Ni(CH3N(CH3)CH2C(CH3)O)(dmap)* → Ni(dmap)* + CH3N(CH3)CH2C(CH3)O*", "abbreviations": {"dmap": "1-dimethylamino-2-propoxide, C5H12NO"}, "face": "Ni₂Al₃(10-11)", "about": "Part of a network of reactions for the thermal atomic layer deposition of Ni2Al3 on itself. The slab was cut from the crystal at rev-vdW-DF2's lattice (a = 4.023, c = 4.895 Å), and is 8.5 Å thick, with its lowest 56% of atoms held and Al outermost. In rev-vdW-DF2 it had the lowest surface energy of 27 endings of 9 low-index faces that aren't polar, each in its smallest cell, at chemical potentials midway between those of the film's equilibria with its two neighbouring solids. In rev-vdW-DF2's tests of this slab with Cl, CO and an adatom, a finer k-mesh than the energies' moved an energy of adsorption by up to 0.01 eV (0.9%), a wider cell (where the site was the same) by 0.01 eV (0.9%), and more held layers by 0.04 eV (2.9%), where the percentages are of those energies' mean size.", "method": "Plane-wave PAW DFT in our DFT code. rev-vdW-DF2 made the structures and vibrations, from starts that learned potentials proposed, and r²SCAN+rVV10, optB88-vdW and RPBE are single points on those structures. optB88-vdW is close kin to rev-vdW-DF2, so their agreement shows little, and RPBE has no dispersion, so it binds large fragments too weakly. A star marks what is adsorbed. Each fragment is alone in its cell on a clean face, where a film that grows is crowded and rough. Energies are electronic, with no zero-point energy unless they say so. The slab is Al96Ni48, with its lowest 80 atoms held, in a cell of 1.93 nm² by 27.5 Å, with a dipole correction. Its k-mesh is 2×2 shifted for structures and 3×3 for energies, which are extrapolated from a Gaussian smearing of 0.2 eV. Each energy had a search for lower electronic states. rev-vdW-DF2's also tested for a magnet, and the other methods have spin only where it found one. Wavenumbers are with the slab held still, so by the reduced mass the stretch of a bond to one of its atoms is too low, by up to about half where that atom is much the lighter. Reactants and products are each at their lowest found, and apart, from runs that aren't among those timed here. Atoms count as bonded within 1.22 times the sum of their covalent radii plus 0.1 Å, and hollows of different stacking aren't told apart.", "search": "The learned potential PET-MAD began 32 scans, and refined the lowest, which it also tried at 24 other places. Another learned potential climbed from 32 copies of the lowest tops. A second search began from a low pose of Ni(CH3N(CH3)CH2C(CH3)O)(dmap)* that DFT had relaxed, and DFT also tried pulling that apart. DFT tried 4 of the lowest paths, and a lower one may exist. Moves between sites and conformers are taken to be faster than the step. One calculator jumped between all these structures, which is the likely cause of any warning on its trajectory's energy.", "known_errors": ["Against 15 barriers of small molecules on Ru, Rh, Ir and NiAl, derived from measurements (three are those of functionals that match molecular beams, one of them RPBE), the mean absolute error was 0.41 eV (46% of the mean size) in rev-vdW-DF2, 0.50 (55%) in r²SCAN+rVV10, 0.35 (39%) in optB88-vdW and 0.16 (18%) in RPBE. On average rev-vdW-DF2 put the 7 from the gas 0.56 eV (77%) too low, the 5 splittings on the surface 0.29 eV (31%) too low and the 3 recombinations 0.28 eV (22%) too high. In rev-vdW-DF2, 29 differences between them of over 0.2 eV (0.87 on average) were 58% off, and 86% had the right sign. So rev-vdW-DF2 missed our pass mark (0.2 eV and 25%, with differences under 50% off and 85% right in sign). RPBE met it. Trends between faces are barely tested. No measured case had a halogen, a precursor or a large ligand, or was on Mo or a silicide.", "In all 26 whole reactions that were checked against tabulated enthalpies (of metal halides, carbonyls and RuO₄), all four methods put the way from the gaseous precursor to the film too far uphill, by a mean 1.6 to 1.9 eV a molecule (47% to 57% of the mean size). Their spread doesn't show this error, and how it's shared among the steps is unknown.", "A random 162 steps were searched again on PET-MAD alone, about three times as hard and from another seed. In rev-vdW-DF2 its top was over 0.1 eV lower (about 14% of a typical barrier) in 24, and that much higher in 11. Only 10 of the lower ones were converged saddles that lead to the products, and those were at most 0.5 eV lower.", "As a test of the program alone, VASP made r²SCAN+rVV10 single points on the same structures for 1099 steps of smaller fragments without spin. Its barriers differed from our DFT code's by a mean 0.004 eV (0.6% of their mean size), and by at most 0.03."], "outcome": "The top is a saddle that was converged on DFT's forces, with a negative curvature along its mode. DFT relaxations from its two sides gave the structures before and after it. Those could stop at 0.05 eV/Å, so either may be a shelf and no true minimum.", "top_above_the_reactants_eV": {"rev-vdW-DF2": 0.92, "r²SCAN+rVV10": 0.97, "optB88-vdW": 0.91, "RPBE": 0.82, "range": "0.15 eV, 17% of their mean size (0.06 eV without RPBE)"}, "reaction_energy_eV": {"rev-vdW-DF2": -1.19, "r²SCAN+rVV10": -1.12, "optB88-vdW": -1.19, "RPBE": -1.6, "range": "0.48 eV, 38% of their mean size (0.07 eV without RPBE)", "signs": "agree"}, "rates": {"about": "By transition-state theory, at kT/h over the highest in free energy of the top and the two sides, with no tunnelling, diffusion or count of equivalent paths. Where two fragments meet, a constant is per site, and is to be multiplied by both coverages. The adsorbate's atoms vibrate harmonically on a rigid slab, with imaginary modes and those under 50 cm⁻¹ raised to that, which understates the entropy of what is loosely bound.", "°C": [200, 300, 400], "forward": {"rev-vdW-DF2_zero_point_change_to_the_top_eV": -0.1, "rev-vdW-DF2_prefactor_over_the_top_at_300_°C_per_s": "6.1e+13", "log10_rate_constant_per_s": {"rev-vdW-DF2": [5.0, 6.6, 7.7], "r²SCAN+rVV10": [4.4, 6.1, 7.3], "optB88-vdW": [5.1, 6.6, 7.8], "RPBE": [6.0, 7.4, 8.4], "range": [1.6, 1.3, 1.1], "range_without_RPBE": [0.7, 0.5, 0.5]}}, "backward": {"rev-vdW-DF2_zero_point_change_to_the_top_eV": -0.14, "rev-vdW-DF2_prefactor_over_the_top_at_300_°C_per_s": "3.0e+13", "log10_rate_constant_per_s": {"rev-vdW-DF2": [-7.6, -3.8, -1.2], "r²SCAN+rVV10": [-7.5, -3.7, -1.1], "optB88-vdW": [-7.5, -3.8, -1.2], "RPBE": [-10.9, -6.6, -3.6], "range": [3.4, 2.9, 2.5], "range_without_RPBE": [0.1, 0.1, 0.1]}}}, "in_rev-vdW-DF2": {"apart": {"Ni(CH3N(CH3)CH2C(CH3)O)(dmap)*": "Ni to 4 Al; O to 1 Al; N to 1 Al; C to 1 Al; O to 2 Al", "Ni(dmap)*": "Ni to 4 Al; O to 2 Al", "CH3N(CH3)CH2C(CH3)O*": "C to 1 Al; O to 1 Al; N to 1 Al"}, "along_the_path": {"before": {"eV_against_the_top_on_the_structures_mesh": -0.79, "parting_Ni1–N30_Å": 2.11, "bonded": "Ni to 4 Al; O to 1 Al; N to 1 Al; C to 1 Al; O to 2 Al"}, "top": {"eV_against_the_top_on_the_structures_mesh": 0.0, "parting_Ni1–N30_Å": 3.15, "bonded": "Ni to 4 Al; O to 1 Al; N to 1 Al; C to 1 Al; O to 2 Al"}, "after": {"eV_against_the_top_on_the_structures_mesh": -0.35, "parting_Ni1–N30_Å": 3.8, "bonded": "Ni to 4 Al; O to 1 Al; N to 1 Al; C to 1 Al; O to 2 Al"}}, "at_the_top": {"bonds_to_the_slab_Å": {"Ni1–Al(s)": [2.34, 2.35, 2.4, 2.43], "O8–Al(s)": [1.85], "N12–Al(s)": [2.27], "C25–Al(s)": [2.1], "O26–Al(s)": [1.88, 1.92]}, "own_bonds_Å": {"C2–C6": 1.52, "Ni1–O8": 2.11, "C6–O8": 1.42, "C6–C9": 1.54, "C9–N12": 1.5, "N12–C13": 1.49, "N12–C17": 1.48, "C21–C25": 1.52, "C25–O26": 1.51, "C25–C27": 1.53, "C27–N30": 1.46, "N30–C31": 1.42, "C31–H34": 1.16, "N30–C35": 1.45}, "bader_charge_e": -4.04, "bader_charges_e": {"Ni1": -1.4, "C2": 0.03, "C6": 0.52, "O8": -1.27, "C9": 0.26, "N12": -1.07, "C13": 0.27, "C17": 0.28, "C21": 0.01, "C25": -0.18, "O26": -1.44, "C27": 0.33, "N30": -1.04, "C31": 0.4, "C35": 0.38}, "work_function_eV": {"clean": 3.88, "with_it": 3.06}, "largest_move_of_a_slab_atom_Å": 0.43, "wavenumbers_cm-1": "207i 61 66 73 74 90 97 119 134 139 140 153 159 170 176 188 207 216 221 237 247 251 255 280 292 304 306 327 343 350 418 431 445 457 461 505 510 568 662 718 798 815 856 881 882 890 920 965 996 1004 1023 1026 1036 1062 1074 1076 1084 1100 1103 1134 1134 1162 1207 1232 1238 1256 1272 1281 1298 1335 1343 1353 1354 1377 1381 1386 1399 1400 1413 1415 1416 1419 1425 1427 1430 1433 1437 1443 1446 1449 1471 2305 2650 2816 2835 2837 2863 2891 2897 2902 2908 2912 2932 2935 2944 2974 2982 2998 3003 3011 3019 3019 3021 3026", "structure_Å": "Ni1 0.00 0.00 1.42; C2 3.28 -1.34 3.80; H3 2.48 -1.30 4.55; H4 4.22 -1.00 4.27; H5 3.41 -2.38 3.48; C6 2.92 -0.47 2.60; H7 3.78 -0.54 1.88; O8 1.76 -1.01 1.98; C9 2.74 1.02 2.97; H10 2.74 1.14 4.07; H11 1.75 1.35 2.60; N12 3.75 1.98 2.42; C13 3.42 3.31 2.98; H14 2.41 3.61 2.66; H15 4.15 4.05 2.63; H16 3.46 3.26 4.09; C17 5.11 1.62 2.90; H18 5.43 0.65 2.50; H19 5.83 2.38 2.56; H20 5.12 1.59 4.01; C21 -3.19 -4.16 2.64; H22 -4.10 -3.99 3.24; H23 -2.39 -4.50 3.32; H24 -3.42 -5.03 2.00; C25 -2.84 -2.90 1.87; O26 -1.54 -3.11 1.14; C27 -2.71 -1.69 2.80; H28 -3.66 -1.67 3.38; H29 -2.73 -0.77 2.18; N30 -1.55 -1.56 3.68; C31 -1.17 -0.22 3.97; H32 -2.04 0.40 4.27; H33 -0.41 -0.18 4.76; H34 -0.74 0.38 3.07; C35 -0.67 -2.65 4.03; H36 -1.18 -3.42 4.62; H37 -0.21 -3.13 3.15; H38 0.15 -2.25 4.65; Al(s) -1.05 -1.66 -0.02; Al(s) 1.00 1.48 -0.11; Al(s) -1.66 0.94 0.07; Al(s) 1.63 -1.23 0.15; Al(s) 3.65 2.17 0.16; Al(s) -3.93 -2.42 0.14; Al(s) -0.86 -4.40 -0.05"}}, "notes": ["Whatever has over nine atoms other than H is in a wider cell than the rest. Each energy is taken against its own cell's clean slab."], "doubts": ["Some of these results are doubtful; see the notes after them."], "notes_on_the_results": {"doubts": ["Ni(CH3N(CH3)CH2C(CH3)O)(dmap)* is 0.31 eV higher in rev-vdW-DF2 in the lowest pose found with no bond past the usual limit."]}, "run_times": ["a search for a fragment's poses with the learned potential PET-MAD (182 atoms): 1,805 s on 16 vCPUs (AMD EPYC).", "a search for a step's saddles with the learned potential PET-MAD, 2 runs (182 atoms): 4,285 to 7,422 s each on 16 vCPUs (AMD EPYC).", "rev-vdW-DF2 search for a saddle and its ends in our DFT code, with the learned potential PET-MAD choosing the steps, 4 runs (182 atoms): 950 to 4,634 s each on 16 vCPUs (AMD EPYC).", "rev-vdW-DF2 relaxation of a slab in our DFT code (144 atoms): 128 s on 16 vCPUs (Intel Xeon).", "rev-vdW-DF2 single point on a slab in our DFT code, with a search for lower electronic states, 2 runs (144 atoms): 99 to 707 s each on 16 vCPUs (AMD EPYC, Intel Xeon).", "r²SCAN+rVV10 single point on a slab in our DFT code, with a search for lower electronic states, 2 runs (144 to 182 atoms): 380 to 819 s each on 16 vCPUs (Intel Xeon).", "optB88-vdW single point on a slab in our DFT code, with a search for lower electronic states, 2 runs (144 to 182 atoms): 102 to 309 s each on 16 vCPUs (AMD EPYC, Intel Xeon).", "RPBE single point on a slab in our DFT code, with a search for lower electronic states, 2 runs (144 to 182 atoms): 76 to 123 s each on 16 vCPUs (AMD EPYC).", "searches for saddles and their ends with a learned potential, and not DFT (182 atoms): 33 s on one shared H100.", "a run of our DFT code that needed more memory (182 atoms): 363 s on 16 vCPUs (AMD EPYC).", "rev-vdW-DF2 single point on a slab in our DFT code, with a search for lower electronic states (182 atoms): 339 s on 32 vCPUs (AMD EPYC).", "rev-vdW-DF2 force constants of an adsorbate by finite differences in our DFT code, 7 runs (182 atoms): 1,130 to 2,590 s each on 16 vCPUs (AMD EPYC, Intel Xeon)."]}